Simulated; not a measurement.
{"film": "amorphous GeSe₂", "gas": "HF", "bond": "Se–Se", "reaction": "Se–Se + HF → Se–F + H–Se", "method": "Plane-wave PAW DFT in VASP 6.6.1, at Γ, in fixed periodic cells with one molecule and no spin. The learned potential PET-MAD, with D3(BJ), proposed paths from each bond's roomiest sides, chose the bonds that DFT repeats, and chose the optimiser's steps. r²SCAN+rVV10 converged every minimum and saddle on its own forces at 400 eV, and relaxed down both sides of each saddle. Vibrations, and the energies that an outcome or a doubt quotes, are also at those settings. The other energies are single points at those structures, at 600 eV and with harder PAW datasets for most non-metals, in r²SCAN+rVV10, r²SCAN, rev-vdW-DF2 and PBE0-D3(BJ), of which the last three may prefer other structures. The top and the products were also tried as a triplet and with opposed spins, in r²SCAN+rVV10.", "cells": "The film is modelled by 6 periodic cells, with no surface, which were chosen from 10 for a low energy and a wide gap. First a learned NEP potential quenched them from the melt at a median of about 0.5 K/ps under 0.3 GPa, and the learned PET-MAD-S 1.6 annealed those. r²SCAN, in an earlier build of our DFT code, then aged each by keeping whichever of over 100 local disturbances lowered it, and r²SCAN+rVV10 relaxed it to zero stress. This record uses 5 of them, with their atoms relaxed again in VASP.", "atoms_in_a_cell": {"Ge": 34, "Se": 68}, "check_against_measurements": "These reactions missed our check against the literature, which is thin, and covers only H₂O and H₂ at Si–O, Ge–O, Si–Si and Si–N. With zero-point energies, r²SCAN+rVV10's lowest energies of reaction were 0.5 to 1.6 eV under four measured enthalpies, in silica, a sodium silicate and amorphous silicon, with one sign right. That mean error of 1.1 eV, or 530% of their size, misses both our first mark of 35% and the looser 0.3 eV that replaced it. Looking afterwards, we found each measured value between our lowest and typical ones, so these quickly made cells' most strained bonds are probably weaker than those that such measurements see. Only two of three measured orders were right, as H₂ came out harder to free from silicon than from its nitride. Two barriers met their mark of 25% on average, which says little: H₂'s release from silicon was 36% too high, and SiO₂'s typical barrier for H₂O matched a value that a model only extrapolates from the growth of cracks.", "known_errors": "In 14 such reactions of small molecules, all four functionals put the top too low against CCSD(T), by 0.16 to 0.23 eV on average (12 to 18%). So their agreement doesn't bound the error, and a rate may be 10³ to 10⁴ times too high at 25 °C, though tunnelling would raise the true one. Their energies of reaction were 0.03 to 0.05 eV off (4 to 8%). At 26 bonds in films, none of them a sulphide or selenide, our second DFT code agreed in r²SCAN+rVV10 to about 0.01 eV (1 to 2%). So did a 2×2×2 mesh, but for In₂O₃ and silicon's Si–Si, where it was 0.05 to 0.08 eV higher (3 to 13%). The search can miss the molecule's lowest pose near a bond, which leaves a barrier too low. The rest is by the learned potential. In a cell twice as wide, tops moved by 0.05 eV on average (3%) and products by 0.08 eV (13%), mostly down. The choice of random bonds leaves a typical value unsure by about 0.2 eV (11% of a top, and 27% of an energy of reaction), and a lowest value depends on these cells' few most strained bonds. In eight cases of silicon's compounds with no metal, a search with twice the effort moved no lowest or median top or energy of reaction by over 0.07 eV (7% of their mean size).", "definitions": "The molecule H–Y splits across one of the film's bonds M–X, to give M–Y and X–H. Here M is Se, X is Se, and Y is the molecule's F. Energies over the free gas include the strain of making room in a cell of fixed volume, which a surface would spare, and which can outweigh the bonds' own energies in a dense film or for a large molecule. The molecule reacts alone, inside the film. A second molecule, a surface, a charge or a radical can lower the barrier greatly. Other reactions, as where H goes to an atom that isn't bonded to M, weren't searched, and may be easier or end lower. These products too may lie lower once they have moved further apart. The top is the path's highest saddle, and the barrier counts from the lowest minimum found before it, which is usually the intact molecule near the bond or bound to M. Its way through the film to that minimum isn't included, and may be the slower step. The potential also proposed other forms of the molecule and of the products near the path's two ends, and the ways between those and the path weren't followed. The energy of reaction is that of the products' lowest form found. Where the film relaxed lower once the gas was taken away, energies count from that. Rates are for one bond, by harmonic transition-state theory, with no tunnelling or back reaction. Only the molecule, M, X and X's own H vibrate, none more softly than 60 cm⁻¹. A prefactor goes with the barrier as given, and so holds the zero-point term. The rate at 1 bar is the rate once there times the chance that a molecule is there, in equilibrium with an ideal gas, and free energies have each gas at 1 bar. The film needn't last at these temperatures.", "search": "The cells have 32 such bonds, counting each from both ends. The potential searched 30 at random, and 2 more whose tops or products were their cell's lowest in a quicker look at the rest. At the random ones it found products that didn't last at 22, a saddle at 6, other bonds reacting too or instead at 1 and no path at 1. Those counts aren't DFT's.", "summary_eV": {"the lowest top over the free gas": {"r²SCAN+rVV10": 0.87, "r²SCAN": 1.01, "rev-vdW-DF2": 0.81, "PBE0-D3(BJ)": 1.11}, "the barrier at the bond with the lowest top": {"r²SCAN+rVV10": 1.25, "r²SCAN": 1.27, "rev-vdW-DF2": 1.15, "PBE0-D3(BJ)": 1.41, "note": "A rearrangement of the film's own is taken out of it. "}, "the lowest energy of reaction": {"r²SCAN+rVV10": 0.74, "r²SCAN": 0.89, "rev-vdW-DF2": 0.71, "PBE0-D3(BJ)": 0.93}, "a typical top over the free gas": {"r²SCAN+rVV10": 1.85, "r²SCAN": 1.98, "rev-vdW-DF2": 1.63, "PBE0-D3(BJ)": 2.15, "note": "It's over 2 bonds. The potential found a path of this reaction's own at only 6 of 30 random bonds. M and X stay bonded at 2 of them. A doubt at one of them: The path's stretches weren't all joined by saddles' own descents, so it may have a further hump."}, "a typical barrier": {"r²SCAN+rVV10": 2.25, "r²SCAN": 2.26, "rev-vdW-DF2": 2.0, "PBE0-D3(BJ)": 2.47, "note": "It's over 2 bonds. The potential found a path of this reaction's own at only 6 of 30 random bonds. M and X stay bonded at 2 of them. A doubt at one of them: The path's stretches weren't all joined by saddles' own descents, so it may have a further hump."}, "a typical energy of reaction": {"r²SCAN": 1.53, "rev-vdW-DF2": 1.23, "PBE0-D3(BJ)": 1.65, "note": "It's over 2 bonds. The potential found a path of this reaction's own at only 6 of 30 random bonds. M and X stay bonded at 2 of them."}}, "methods_agree_on": {"the sign of the lowest energy of reaction": true, "the sign of a typical energy of reaction": true, "the order of the bonds' tops": true, "the order of their energies of reaction": true}, "bonds": [{"cell": 1, "atoms_M_and_X": [59, 51], "chosen_for": "a low top and low products", "outcome": "The path has one saddle. The barrier counts from another minimum of the molecule's, which lies 0.48 eV under the path's start. By its atoms' positions, the film at the minimum before the top is in another of this cell's known forms, which with no gas lies 0.18 eV under this bond's reference, so that energy counts from that form. The steps' energies, and any difference from the path's start or end, don't allow for that.", "over_the_free_gas_and_the_bare_film_eV": {"before the top": {"r²SCAN+rVV10": -0.37, "r²SCAN": -0.25, "rev-vdW-DF2": -0.34, "PBE0-D3(BJ)": -0.3}, "top": {"r²SCAN+rVV10": 0.87, "r²SCAN": 1.01, "rev-vdW-DF2": 0.81, "PBE0-D3(BJ)": 1.11}, "products": {"r²SCAN+rVV10": 0.74, "r²SCAN": 0.89, "rev-vdW-DF2": 0.71, "PBE0-D3(BJ)": 0.93}}, "barrier_eV": {"r²SCAN+rVV10": 1.25, "r²SCAN": 1.27, "rev-vdW-DF2": 1.15, "PBE0-D3(BJ)": 1.41}, "r²SCAN+rVV10": {"zero-point_energies_to_add_eV": {"before the top": 0.04, "top": -0.05, "products": -0.01}, "top's_imaginary_wavenumber_with_the_rest_of_the_film_held_per_cm": 220, "bare_film": {"M's_neighbours_Å": "Ge 2.39, Se 2.41", "X's_neighbours_Å": "Ge 2.38, Se 2.41", "angles_at_X_from_M_degrees": [86], "distances_Å": {"M–X": 2.41}, "Bader_charges": {"M": -0.24, "X": -0.33}, "gap_at_Γ_eV": {"r²SCAN+rVV10": 1.29, "PBE0-D3(BJ)": 2.59}}, "before the top": {"distances_Å": {"M–X": 2.38, "M–Y": 3.9, "Y–H": 0.94, "X–H": 4.24}, "Bader_charges": {"M": -0.24, "X": -0.27, "Y": -0.79, "H": 0.73}, "Y's_neighbours_Å": "H 0.94", "gap_at_Γ_eV": {"r²SCAN+rVV10": 1.21, "PBE0-D3(BJ)": 2.57}}, "top": {"distances_Å": {"M–X": 3.69, "M–Y": 2.13, "Y–H": 1.36, "X–H": 1.59}, "Bader_charges": {"M": 0.06, "X": -0.48, "Y": -0.69, "H": 0.29}, "gap_at_Γ_eV": {"r²SCAN+rVV10": 1.34, "PBE0-D3(BJ)": 2.54}}, "products": {"distances_Å": {"M–X": 3.56, "M–Y": 1.9, "Y–H": 4.26, "X–H": 1.48}, "Bader_charges": {"M": 0.19, "X": -0.16, "Y": -0.67, "H": -0.06}, "Y's_neighbours_Å": "Se 1.90", "gap_at_Γ_eV": {"r²SCAN+rVV10": 1.38, "PBE0-D3(BJ)": 2.58}}, "atoms_about_M_at_the_top_Å": "Se(M) 0.00 0.00 0.00; F(Y) 0.78 -1.26 1.52; Ge 2.14 -0.43 -1.00; Se -0.62 1.45 -1.93; H(H) 0.44 -2.47 1.00; Se(X) -0.26 -3.67 0.21; Se -1.76 -1.38 2.98; Ge -2.25 -3.00 1.25", "rates": {"25 °C": {"log10_prefactor_per_s": 12.9, "log10_rate_once_there_per_s": -8.2, "log10_rate_at_1_bar_per_s": -8.6, "its_range_over_the_methods": [-12.3, -7.3], "free_energy_of_reaction_eV": 1.13}, "400 °C": {"log10_prefactor_per_s": 11.7, "log10_rate_once_there_per_s": 2.4, "log10_rate_at_1_bar_per_s": -0.8, "its_range_over_the_methods": [-2.5, -0.3], "free_energy_of_reaction_eV": 1.66}, "900 °C": {"log10_prefactor_per_s": 11.4, "log10_rate_once_there_per_s": 6.0, "log10_rate_at_1_bar_per_s": 1.9, "its_range_over_the_methods": [0.9, 2.2], "free_energy_of_reaction_eV": 2.32}}}}, {"cell": 2, "atoms_M_and_X": [66, 79], "chosen_for": "a low top and being typical", "no_result": "r²SCAN+rVV10 gave no result here. The search hadn't ended after 85 DFT calculations."}, {"cell": 3, "atoms_M_and_X": [65, 58], "chosen_for": "being typical", "outcome": "The path has one saddle. The barrier counts from another minimum of the molecule's, which lies 0.04 eV under the path's start. M and X stay bonded in the products.", "over_the_free_gas_and_the_bare_film_eV": {"before the top": {"r²SCAN+rVV10": -0.41, "r²SCAN": -0.3, "rev-vdW-DF2": -0.38, "PBE0-D3(BJ)": -0.35}, "top": {"r²SCAN+rVV10": 1.78, "r²SCAN": 1.91, "rev-vdW-DF2": 1.56, "PBE0-D3(BJ)": 2.06}, "products": {"r²SCAN+rVV10": 1.71, "r²SCAN": 1.84, "rev-vdW-DF2": 1.41, "PBE0-D3(BJ)": 1.99}}, "barrier_eV": {"r²SCAN+rVV10": 2.19, "r²SCAN": 2.21, "rev-vdW-DF2": 1.93, "PBE0-D3(BJ)": 2.41}, "r²SCAN+rVV10": {"zero-point_energies_to_add_eV": {"before the top": 0.04, "top": -0.04, "products": -0.03}, "top's_imaginary_wavenumber_with_the_rest_of_the_film_held_per_cm": 254, "bare_film": {"M's_neighbours_Å": "Se 2.31, Ge 2.40", "X's_neighbours_Å": "Se 2.31, Ge 2.45", "angles_at_X_from_M_degrees": [100], "distances_Å": {"M–X": 2.31}, "Bader_charges": {"M": -0.17, "X": -0.2}, "gap_at_Γ_eV": {"r²SCAN+rVV10": 1.04, "PBE0-D3(BJ)": 2.25}}, "before the top": {"distances_Å": {"M–X": 2.31, "M–Y": 5.13, "Y–H": 0.95, "X–H": 5.04}, "Bader_charges": {"M": -0.17, "X": -0.2, "Y": -0.79, "H": 0.72}, "Y's_neighbours_Å": "H 0.95", "gap_at_Γ_eV": {"r²SCAN+rVV10": 1.03, "PBE0-D3(BJ)": 2.25}}, "top": {"distances_Å": {"M–X": 2.37, "M–Y": 2.07, "Y–H": 1.85, "X–H": 1.5}, "Bader_charges": {"M": 0.26, "X": 0.07, "Y": -0.69, "H": 0.12}, "gap_at_Γ_eV": {"r²SCAN+rVV10": 0.99, "PBE0-D3(BJ)": 2.23}}, "products": {"distances_Å": {"M–X": 2.4, "M–Y": 1.87, "Y–H": 4.15, "X–H": 1.53}, "Bader_charges": {"M": 0.48, "X": 0.03, "Y": -0.62, "H": 0.05}, "Y's_neighbours_Å": "Se 1.87", "gap_at_Γ_eV": {"r²SCAN+rVV10": 0.98, "PBE0-D3(BJ)": 2.2}}, "atoms_about_M_at_the_top_Å": "Se(M) 0.00 0.00 0.00; F(Y) -1.79 0.60 0.84; Se(X) -1.00 1.04 -1.88; Ge 2.30 -0.26 -0.96; H(H) -2.13 1.15 -0.89; Ge -2.07 -0.97 -3.14; Se -4.76 2.20 -1.73", "rates": {"25 °C": {"log10_prefactor_per_s": 13.2, "log10_rate_once_there_per_s": -23.8, "log10_rate_at_1_bar_per_s": -23.9, "its_range_over_the_methods": [-28.2, -19.9], "free_energy_of_reaction_eV": 2.06}, "400 °C": {"log10_prefactor_per_s": 12.4, "log10_rate_once_there_per_s": -4.0, "log10_rate_at_1_bar_per_s": -7.1, "its_range_over_the_methods": [-9.1, -5.4], "free_energy_of_reaction_eV": 2.57}, "900 °C": {"log10_prefactor_per_s": 12.1, "log10_rate_once_there_per_s": 2.7, "log10_rate_at_1_bar_per_s": -1.3, "its_range_over_the_methods": [-2.5, -0.4], "free_energy_of_reaction_eV": 3.2}}}}, {"cell": 4, "atoms_M_and_X": [45, 42], "chosen_for": "a low top, low products and being typical", "no_result": "r²SCAN+rVV10 gave no result here. The search hadn't ended after 86 DFT calculations."}, {"cell": 4, "atoms_M_and_X": [71, 44], "chosen_for": "being typical", "outcome": "The path has one saddle. M and X stay bonded in the products.", "over_the_free_gas_and_the_bare_film_eV": {"before the top": {"r²SCAN+rVV10": -0.39, "r²SCAN": -0.26, "rev-vdW-DF2": -0.35, "PBE0-D3(BJ)": -0.3}, "top": {"r²SCAN+rVV10": 1.91, "r²SCAN": 2.05, "rev-vdW-DF2": 1.71, "PBE0-D3(BJ)": 2.24}, "products": {"r²SCAN+rVV10": 1.08, "r²SCAN": 1.23, "rev-vdW-DF2": 1.04, "PBE0-D3(BJ)": 1.31}}, "barrier_eV": {"r²SCAN+rVV10": 2.31, "r²SCAN": 2.31, "rev-vdW-DF2": 2.06, "PBE0-D3(BJ)": 2.54}, "r²SCAN+rVV10": {"zero-point_energies_to_add_eV": {"before the top": 0.05, "top": -0.03, "products": -0.01}, "top's_imaginary_wavenumber_with_the_rest_of_the_film_held_per_cm": 52, "bare_film": {"M's_neighbours_Å": "Se 2.36, Ge 2.39", "X's_neighbours_Å": "Ge 2.36, Se 2.36", "angles_at_X_from_M_degrees": [98], "distances_Å": {"M–X": 2.36}, "Bader_charges": {"M": -0.23, "X": -0.23}, "gap_at_Γ_eV": {"r²SCAN+rVV10": 1.17, "PBE0-D3(BJ)": 2.36}}, "before the top": {"distances_Å": {"M–X": 2.37, "M–Y": 5.03, "Y–H": 0.95, "X–H": 2.32}, "Bader_charges": {"M": -0.23, "X": -0.27, "Y": -0.79, "H": 0.71}, "Y's_neighbours_Å": "H 0.95", "gap_at_Γ_eV": {"r²SCAN+rVV10": 1.16, "PBE0-D3(BJ)": 2.35}}, "top": {"distances_Å": {"M–X": 2.5, "M–Y": 2.01, "Y–H": 4.36, "X–H": 1.5}, "Bader_charges": {"M": 0.19, "X": -0.04, "Y": -0.69, "H": 0.02}, "gap_at_Γ_eV": {"r²SCAN+rVV10": 1.17, "PBE0-D3(BJ)": 2.36}}, "products": {"distances_Å": {"M–X": 2.66, "M–Y": 1.91, "Y–H": 4.88, "X–H": 1.49}, "Bader_charges": {"M": 0.17, "X": -0.11, "Y": -0.69, "H": 0.0}, "Y's_neighbours_Å": "Se 1.91", "gap_at_Γ_eV": {"r²SCAN+rVV10": 1.02, "PBE0-D3(BJ)": 2.21}}, "atoms_about_M_at_the_top_Å": "Se(M) 0.00 0.00 0.00; F(Y) -0.95 0.75 1.61; Ge -0.38 -2.11 -1.28; Se(X) 1.76 0.69 -1.64; H(H) 2.82 0.84 -0.59; Se 1.08 2.77 1.33; Ge 2.78 -1.17 -2.84; Ge 1.02 1.90 3.54; Se -2.86 -0.58 3.30; Se 4.62 1.55 1.02", "rates": {"25 °C": {"log10_prefactor_per_s": 13.2, "log10_rate_once_there_per_s": -25.8, "log10_rate_at_1_bar_per_s": -26.3, "its_range_over_the_methods": [-31.5, -22.6], "free_energy_of_reaction_eV": 1.48}, "400 °C": {"log10_prefactor_per_s": 12.4, "log10_rate_once_there_per_s": -4.9, "log10_rate_at_1_bar_per_s": -8.5, "its_range_over_the_methods": [-10.9, -6.9], "free_energy_of_reaction_eV": 2.02}, "900 °C": {"log10_prefactor_per_s": 12.1, "log10_rate_once_there_per_s": 2.2, "log10_rate_at_1_bar_per_s": -2.3, "its_range_over_the_methods": [-3.7, -1.4], "free_energy_of_reaction_eV": 2.71}}}, "doubts": ["Some of these results are doubtful; see the notes after them."], "notes_on_the_results": {"doubts": ["The path's stretches weren't all joined by saddles' own descents, so it may have a further hump."]}}], "run_times": ["r²SCAN+rVV10 relaxation of the film alone, in VASP, 5 runs (102 atoms): 829 to 2,407 s each on 16 vCPUs (AMD EPYC, Intel Xeon).", "a search for the reaction's paths with the learned potential PET-MAD and D3(BJ), 5 runs (104 atoms): 1,637 to 5,484 s each on 8 vCPUs (AMD EPYC).", "r²SCAN+rVV10 search for the saddle and its two sides, in VASP, with the learned potential PET-MAD choosing the steps, 5 runs (104 atoms): 4,922 to 29,017 s each on 16 vCPUs (AMD EPYC, Intel Xeon).", "r²SCAN+rVV10 relaxation of the products, in VASP, with the learned potential PET-MAD choosing the steps, 5 runs (104 atoms): 617 to 819 s each on 16 vCPUs (AMD EPYC).", "r²SCAN+rVV10 relaxation of the film once the gas is taken out, in VASP, with the learned potential PET-MAD choosing the steps, 3 runs (102 atoms): 771 to 1,765 s each on 16 vCPUs (AMD EPYC).", "single points in r²SCAN+rVV10, then rev-vdW-DF2, then r²SCAN, then PBE0-D3(BJ), in VASP, 14 runs (2 to 104 atoms): 238 to 10,995 s each on 16 vCPUs (AMD EPYC, Intel Xeon).", "r²SCAN+rVV10 vibrations of the reacting atoms, by finite differences, in VASP, 12 runs (102 to 104 atoms): 1,889 to 7,221 s each on 16 vCPUs (AMD EPYC, Intel Xeon).", "r²SCAN+rVV10 single points with no spin, opposed spins and as a triplet, in VASP, 6 runs (104 atoms): 1,727 to 3,078 s each on 16 vCPUs (AMD EPYC, Intel Xeon).", "r²SCAN+rVV10 relaxation and vibrations of the free gas, in VASP (2 atoms): 341 s on 16 vCPUs (Intel Xeon)."]}